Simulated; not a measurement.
{"material": "amorphous Si₅₆Ti₂₁Ca₁₃B₁₀ oxide", "family": "silicate glasses and oxynitrides", "design": {"base": "Si", "second": "B", "second_percent": 10, "third": "Ti", "third_percent": 21, "fourth": "Ca", "fourth_percent": 13, "nitrogen": 0}, "nominal_atomic_percent": {"B": 3.55, "Ca": 4.61, "O": 64.54, "Si": 19.86, "Ti": 7.45}, "method": "One cell of this glass, which learned potentials quenched from the melt and DFT then relaxed. One cell's values scatter about the glass's. Springs kept the hot anions from pairing. So fast a quench leaves more disorder than a real glass has, and the composition may really crystallise or unmix. VASP then calculated the cells in r²SCAN+rVV10 at one k-point, without spin. A learned potential proposes how the ions follow a strain or a field, and directions in which it slides are pinned. That can leave one cell's modulus a fifth too high. The moduli are Voigt's averages, an upper bound. Neighbours are counted within 1.32 times the cation's usual distance to its three nearest anions, and their means are over the cations. The mean bond length averages each kind of bond's median. The formation energy is from the elements' crystals and molecules, with no correction. The electrons' responses are plain r²SCAN's. The spectrum is of independent electrons on a finer mesh, with the empty bands raised by HSE06's shift. Tauc's line is fitted where α is 30,000 to 200,000 per cm, and no gap is given where it ends well below the cells' lowest transitions. The index is at 633 nm, from ε∞ in a finite field, with that spectrum's dispersion.", "check_against_measurements": {"summary": "Against measurements on dense films and bulk glasses of oxides and oxynitrides, this method's mean error, and its root-mean-square error in a change, were: density 1% low and 5% (45 cases); Young's modulus 18% low and 21% (29 cases); index 1% high and 3% (34 cases); dielectric constant κ 3% low and 37% (76 cases); Tauc gap 13% low and 23% (31 cases, and 1 with no value). Over amorphous materials of all sorts, they were 1% high and 2% for 50 bond lengths, and 1% high and 13% for 53 coordination numbers. No formation energy or thermal conductivity was compared.", "properties": {"density": {"bar": "met", "least_change_taken_as_resolved": "12%"}, "Young's modulus": {"bar": "missed, with an error in a change of 21% (23% among films), against a bar of 11% and 64% for predicting no change", "least_change_taken_as_resolved": "26%"}, "refractive index": {"bar": "missed, with an error in a change of 4.1% among films, against a bar of 3.5% and 19% for predicting no change", "least_change_taken_as_resolved": "7%"}, "dielectric constant κ": {"bar": "missed, with an error in a change of 37% (45% among films), against a bar of 15% and 90% for predicting no change", "least_change_taken_as_resolved": "57%"}, "Tauc gap": {"bar": "missed, with an error in a change of 23%, against a bar of 9% and 39% for predicting no change", "least_change_taken_as_resolved": "26%"}, "mean bond length": {"bar": "missed, with an error in a change of 2.7% among films, against a bar of 2% and 22% for predicting no change", "least_change_taken_as_resolved": "4%"}, "mean coordination number": {"bar": "missed, with an error in a change of 13% (15% among films), against a bar of 10% and 69% for predicting no change", "least_change_taken_as_resolved": "17%"}}}, "atoms_in_the_cell": {"B": 4, "Ca": 4, "O": 66, "Si": 20, "Ti": 8}, "density_g_per_cm3": 2.495, "youngs_modulus_gpa": 50.231, "mean_coordination": 4.194, "mean_bond_length_angstrom": 1.779, "formation_energy_ev_per_atom": -3.011, "static_dielectric_constant": 6.338, "refractive_index": 1.637, "tauc_gap_ev": 4.679, "bulk_modulus_gpa": 37.207, "shear_modulus_gpa": 19.699, "electronic_dielectric_constant": 2.614, "hse06_gap_between_levels_at_gamma_ev": 4.336, "failures": [], "structure_from_the_learned_potential": {"cubic_cell_side_angstrom": 11.342, "positions_angstrom": {"B": [[2.031, 10.277, 5.487], [3.096, 2.454, 2.56], [4.453, 2.553, 8.857], [1.497, 9.663, 2.268]], "Ca": [[9.348, 3.534, 6.986], [9.087, 1.795, 3.204], [5.22, 7.177, 5.299], [10.886, 10.988, 0.19]], "O": [[3.343, 9.957, 5.748], [3.973, 10.499, 0.637], [2.68, 7.516, 6.919], [1.654, 0.11, 4.911], [8.992, 8.623, 0.391], [6.8, 10.864, 11.191], [7.154, 10.03, 2.651], [4.986, 9.16, 9.979], [6.369, 1.861, 5.191], [5.174, 8.76, 7.315], [9.167, 8.507, 3.438], [8.306, 3.279, 1.951], [2.062, 6.771, 1.756], [2.306, 4.707, 7.279], [9.193, 6.484, 10.2], [8.023, 10.994, 7.465], [4.966, 8.61, 3.439], [0.098, 7.115, 6.591], [3.424, 10.568, 8.293], [0.335, 8.969, 2.175], [9.215, 10.695, 9.783], [1.052, 9.403, 5.828], [11.255, 8.123, 10.658], [8.842, 10.944, 4.464], [3.411, 1.588, 1.549], [9.877, 1.358, 7.99], [4.892, 5.716, 7.091], [0.697, 6.387, 4.078], [3.238, 2.4, 8.274], [4.743, 1.435, 9.656], [0.245, 3.219, 8.177], [5.974, 4.684, 1.79], [1.53, 10.927, 1.65], [6.363, 2.459, 0.45], [7.621, 1.443, 9.357], [2.377, 8.863, 10.651], [1.986, 2.179, 3.345], [7.168, 6.954, 4.533], [9.615, 6.235, 4.897], [8.478, 3.197, 4.892], [4.362, 6.694, 9.363], [0.948, 8.859, 8.407], [10.479, 6.543, 1.259], [3.853, 3.529, 2.821], [8.851, 8.473, 6.014], [7.519, 4.756, 11.14], [8.924, 4.192, 8.914], [11.293, 4.606, 6.035], [4.284, 6.073, 3.351], [5.867, 4.277, 4.383], [2.589, 9.14, 2.852], [5.289, 3.617, 8.752], [6.883, 5.812, 8.791], [5.235, 0.077, 6.625], [10.926, 1.573, 10.41], [4.37, 7.903, 0.82], [3.75, 1.734, 5.224], [1.365, 2.523, 5.906], [2.22, 0.63, 10.76], [9.537, 11.028, 2.016], [6.927, 4.016, 6.748], [1.076, 0.766, 8.347], [1.747, 6.567, 9.32], [7.369, 8.438, 9.381], [5.135, 11.296, 3.873], [6.539, 9.616, 5.178]], "Si": [[5.007, 4.645, 3.054], [6.933, 3.392, 5.211], [8.706, 0.458, 8.677], [7.137, 3.807, 1.044], [8.766, 10.053, 3.021], [4.333, 10.134, 7.036], [5.979, 4.788, 7.839], [8.199, 5.259, 9.778], [3.909, 9.083, 11.158], [1.092, 3.763, 6.901], [2.185, 1.639, 4.862], [8.62, 7.501, 4.666], [2.816, 0.259, 0.862], [11.137, 6.1, 5.376], [11.229, 1.767, 8.886], [9.952, 7.358, 11.305], [1.197, 8.227, 6.937], [1.271, 8.033, 9.781], [5.914, 9.868, 3.678], [5.111, 0.878, 5.213]], "Ti": [[0.467, 7.105, 2.384], [8.117, 10.084, 5.921], [7.943, 9.577, 10.589], [3.103, 6.159, 8.084], [3.652, 7.619, 2.424], [6.349, 1.173, 10.602], [2.736, 0.738, 9.008], [5.647, 7.862, 8.901]]}}, "structure_relaxed_by_dft": {"cubic_cell_side_angstrom": 11.362, "positions_angstrom": {"B": [[2.115, 10.265, 5.475], [3.142, 2.447, 2.553], [4.458, 2.551, 8.833], [1.492, 9.694, 2.259]], "Ca": [[9.382, 3.558, 6.992], [8.987, 1.779, 3.249], [5.199, 7.225, 5.31], [10.845, 10.98, 0.237]], "O": [[3.431, 9.918, 5.721], [3.977, 10.507, 0.629], [2.699, 7.518, 6.945], [1.753, 0.105, 4.945], [9.021, 8.681, 0.389], [6.788, 10.919, 11.215], [7.16, 10.001, 2.652], [5.01, 9.172, 9.993], [6.432, 1.875, 5.186], [5.229, 8.77, 7.344], [9.168, 8.487, 3.473], [8.266, 3.252, 1.948], [2.028, 6.84, 1.756], [2.321, 4.71, 7.319], [9.186, 6.516, 10.234], [7.979, 11.002, 7.53], [4.957, 8.627, 3.416], [0.102, 7.137, 6.624], [3.444, 10.57, 8.26], [0.314, 9.012, 2.182], [9.19, 10.718, 9.821], [1.123, 9.395, 5.812], [11.273, 8.139, 10.664], [8.792, 10.914, 4.516], [3.433, 1.576, 1.538], [9.873, 1.341, 7.999], [4.916, 5.768, 7.108], [0.684, 6.452, 4.11], [3.244, 2.379, 8.24], [4.77, 1.434, 9.62], [0.243, 3.187, 8.173], [5.994, 4.749, 1.795], [1.535, 10.946, 1.609], [6.303, 2.503, 0.442], [7.632, 1.484, 9.397], [2.387, 8.888, 10.656], [2.054, 2.168, 3.367], [7.158, 6.919, 4.563], [9.618, 6.233, 4.964], [8.505, 3.255, 4.909], [4.378, 6.699, 9.396], [0.958, 8.89, 8.412], [10.481, 6.585, 1.264], [3.895, 3.534, 2.793], [8.818, 8.471, 6.048], [7.531, 4.752, 11.146], [8.965, 4.23, 8.915], [11.34, 4.622, 6.058], [4.268, 6.089, 3.363], [5.868, 4.283, 4.388], [2.584, 9.17, 2.853], [5.27, 3.643, 8.749], [6.892, 5.819, 8.819], [5.293, 0.066, 6.621], [10.944, 1.515, 10.406], [4.36, 7.906, 0.816], [3.816, 1.759, 5.255], [1.406, 2.531, 5.911], [2.26, 0.648, 10.737], [9.531, 11.035, 2.074], [6.928, 4.034, 6.765], [1.073, 0.739, 8.323], [1.758, 6.601, 9.329], [7.384, 8.449, 9.41], [5.184, 11.333, 3.872], [6.517, 9.579, 5.176]], "Si": [[5.016, 4.67, 3.058], [6.951, 3.427, 5.222], [8.691, 0.468, 8.713], [7.116, 3.826, 1.037], [8.763, 10.036, 3.062], [4.388, 10.137, 7.029], [5.983, 4.809, 7.853], [8.218, 5.276, 9.794], [3.921, 9.094, 11.165], [1.113, 3.758, 6.918], [2.252, 1.644, 4.886], [8.606, 7.486, 4.704], [2.826, 0.263, 0.828], [11.155, 6.121, 5.409], [11.245, 1.728, 8.881], [9.962, 7.396, 11.323], [1.219, 8.242, 6.949], [1.273, 8.068, 9.791], [5.911, 9.876, 3.677], [5.17, 0.892, 5.219]], "Ti": [[0.436, 7.154, 2.404], [8.067, 10.075, 5.983], [7.915, 9.608, 10.626], [3.114, 6.166, 8.118], [3.641, 7.636, 2.424], [6.338, 1.204, 10.619], [2.741, 0.718, 8.975], [5.674, 7.852, 8.923]]}}, "run_times": ["melt and quench on the learned potential PET-MAD-S 1.6, 6 runs (99 to 104 atoms): 8,684 to 13,304 s each on 4 vCPUs (AMD EPYC).", "r²SCAN+rVV10 relaxation in VASP, 6 runs (99 to 104 atoms): 479 to 847 s each on 16 vCPUs (AMD EPYC, Intel Xeon).", "r²SCAN response to a field in VASP, 4 runs (99 to 102 atoms): 1,122 to 1,382 s each on 16 vCPUs (AMD EPYC, Intel Xeon).", "r²SCAN+rVV10 force constants in VASP, 4 runs (99 to 102 atoms): 485 to 1,128 s each on 16 vCPUs (AMD EPYC, Intel Xeon).", "r²SCAN+rVV10 elastic constants in VASP, 6 runs (99 to 104 atoms): 846 to 1,558 s each on 16 vCPUs (AMD EPYC, Intel Xeon).", "HSE06 levels in VASP, 4 runs (99 to 102 atoms): 137 to 180 s each on 16 vCPUs (AMD EPYC, Intel Xeon).", "r²SCAN optical spectrum in VASP, 4 runs (99 to 102 atoms): 475 to 1,116 s each on 16 vCPUs (AMD EPYC, Intel Xeon).", "r²SCAN response to a field in VASP (again, by damped steps, as the Born charges had missed their sum rule) (101 atoms): 3,281 s on 16 vCPUs (AMD EPYC)."]}